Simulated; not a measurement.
{"formula": "Y2BiFeO7", "space_group": "Imma", "property": "altermagnetism and spin splitting", "method": {"name": "r²SCAN+U (U = 2.5 eV on Fe)", "program": "dft", "known_error": "Its classing of a given order agreed with a second analysis for all 137 antiferromagnets in our tests, and r²SCAN overstated the largest splitting by 40% in the one metal that we set against photoemission (Yang et al., arXiv:2405.12575)."}, "notes": ["A mean splitting is over a k-mesh with points where symmetry allows no splitting, which in our tests made it typically 5% too low, and can hide most of a small one.", "The remaining notes are on the crystal's structure and ground state.", "In our tests on oxides, the gap in r²SCAN with a U missed measured ones by 0.5 eV on average, and was about as often too wide as too narrow.", "r²SCAN+U can choose the wrong magnetic order, or give one to a crystal that really has none."], "values": {"is_altermagnet": true, "largest_spin_moment_within_a_sphere_μB": 3.99, "wave_type": "d", "mean_splitting_in_the_top_1_eV_of_filled_states_eV": 0.043, "mean_splitting_in_the_bottom_1_eV_of_empty_states_eV": 0.081, "largest_splitting_in_those_filled_states_eV": 0.314, "is_clearly_below_other_sorts_of_order": true, "best_other_order_less_best_altermagnet_meV_per_magnetic_atom": 5.4}, "structure": {"cell": {"a": 7.291, "b": 7.432, "c": 10.373}, "sites": [["Y", "4a", 0, 0, 0], ["Y", "4c", 0.25, 0.25, 0.25], ["Bi", "4b", 0, 0, 0.5], ["Fe", "4d", 0.25, 0.25, 0.75], ["O", "4e", 0, 0.25, 0.1243], ["O", "4e", 0, 0.25, 0.4034], ["O", "4e", 0, 0.25, 0.8293], ["O", "16j", 0.2165, 0.0379, 0.6265]], "relaxed_in": "r²SCAN+U (U = 2.5 eV on Fe)", "starting_structure": "a guess, made by putting other elements into another crystal's structure, and relaxing or resizing it with learned potentials"}, "ground_state": {"method": "r²SCAN+U", "program": "dft", "energy_above_hull_meV_per_atom": 20, "magnetic_order": "antiferromagnetic"}, "notes_on_the_results": {"notes": ["In the calculated order, spins are opposed in all of the Fe–Fe pairs at 3.65 Å. The real crystal's pattern can be another.", "It is an altermagnet, of d-wave type. No translation or inversion takes one spin's atoms to the other's, but a twofold rotation does. So the two spins' bands are split, with a sign that changes across two surfaces through Γ. Of the orders that were searched, the best that isn't an altermagnet lies 5.4 meV per Fe higher. That compares the best order of each sort on the structure and k-points of the search's rougher runs, and so leaves out what each gains by relaxing. An order that alternates from cell to cell is no altermagnet. For each of the 4 distinct ways to double the cell, the one that is most like this order was also run, with no atom moved from this order's own relaxed structure. The lowest of those, which alternates across the (011) planes, lies 5.4 meV per Fe higher. The energy that is given for the best other order counts the lowest of the doubled cells too.", "The splittings leave out spin–orbit coupling, and are between each band and the same band of the other spin at its k-point. The largest splitting found in the top 1 eV of the filled states is 0.31 eV, between −1.15 and −0.83 eV from the valence top, at the zone-boundary point k = (0.5, 0, 0.5). Bands are paired in order of energy, which understates a splitting where they cross. Here k is in the reciprocal axes of the conventional cell."]}, "run_times": {"this_property": ["r²SCAN+U single point, 5 runs (spin-polarised): from 12 s (22 atoms, 4×4×4 k-mesh) to 42 s (44 atoms, 32 k-points) on 16 vCPUs (AMD EPYC), summing to 2.3 min."]}}